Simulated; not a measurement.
{"what": "The least recoil energy that knocks Mo off a surface, as in sputtering and in the ion step of plasma atomic layer etching", "surface": "a monolayer of MoS₂, then modified (S replaced by O: 4 in the cell, or 2.9 per nm²)", "kick": "It's given to the Mo atom, along the outward normal.", "series": "Other records change the material, its ending, the modifier, its coverage, the kicked atoms or the angle.", "method": "Born–Oppenheimer molecular dynamics in plane-wave PAW DFT, with r²SCAN in VASP, a cutoff of 400 eV and no dipole correction. It has Γ alone, Gaussian smearing of 0.08 eV, whose free energy it follows, and the PAW files Mo, O and S.", "search": "The kicked atoms are given one common velocity, and the rest start still, at 0 K. Velocity Verlet moves them on VASP's forces, with no thermostat and a time step that keeps each move under about 0.1 Å. As bonds stretch, the electrons are solved again from spin-polarised starts, and a lower state is taken. A trial near the threshold then goes back to about where that state became the lower. The energy that it still gains is added to the outward motion of the kicked atoms and their ligands. A trial ends once the leading atom has turned back, or has come clear, with whatever it carries, by 2.5 Å more than the covalent radii's sum and at least 4 Å, or by 0.8 Å less once it's over the whole slab and pulled by under 0.2 eV/Å. One that does neither in 1.6 ps or 700 steps, or that nears the slab's next image, counts as not leaving. One that is clear counts as leaving if it has energy to spare. That is its kinetic energy along the normal, less the binding that remains and the numerical drift of the total energy, of which a hot molecule, or one with atoms that weren't kicked, is charged only its rise's share. The binding comes from the slab and the fragment calculated apart, each neutral and as it stands. Kicks are tried until one that takes it off and one that doesn't lie within 6%. That assumes that a stronger kick never does less, which can fail where the atom runs into others or can take them with it. Where that seemed likely, a weaker kick was tried too.", "limits": "This is one site and one direction, and counts only the first flight. What leaves is taken to be neutral, and the electrons stay in their lowest state that was found. Their total spin is free to change, which a real flight may be too quick for, and would then cost more. There are no vibrations, which would spread the threshold, and no spin–orbit coupling, which would lower it for a heavy open-shell atom. It isn't the ion energy at which sputtering begins, since an ion passes on only part of its energy, and that has to be turned outwards.", "check_against_measurements": "Three thresholds in r²SCAN were checked against electron-beam damage. A threshold's largest part is the energy to free an atom, which was checked by 24 elements' cohesive energies, without zero-point or spin–orbit terms. In r²SCAN those are a mean of 0.36 eV (6%) off, and the differences between elements 0.51 eV (25%), of which 94% have the right sign. The three thresholds meet the marks that were set beforehand, and those differences miss theirs, of 20%. Neither check has a surface of this sort, so it's unchecked.", "slab": "Mo₁₆O₄S₂₈, over 140 Å². The sheet has the bulk crystal's lattice, and hangs free. The modified layer is the lowest, in r²SCAN+rVV10 in our DFT code, of those that learned potentials proposed after 13,761 trial structures. A plasma leaves a layer that is less ordered, and often thicker. Its lattice is r²SCAN+rVV10's, from our DFT code. Its free atoms were relaxed in r²SCAN in VASP, to a largest force of 0.04 eV/Å.", "threshold_in_r²SCAN": {"eV": 19.3, "between_eV": [18.77, 19.8], "found": "as the middle of those two kicks, to within 2.7%", "the_Mo_leaves_just_above_it_as": "Mo", "ratio_to_the_frozen_removal_energy": 1.38}, "the_kicked_atoms": {"about": "In r²SCAN, before the kick. Bonds are judged by distance, up to 1.25 times the covalent radii's sum, but none is counted between a compound's cations, and only one for an H on a non-metal. Bader's charges scatter by about 0.1 e between like atoms.", "kicked_mass_Da": 96.0, "depth_of_the_Mo_under_the_highest_atom_Å": 1.66, "bonds_to_the_rest_Å": {"Mo–S": [2.39, 2.4, 2.41, 2.42], "Mo–O": [2.09, 2.09]}, "in_the_way": "Going straight, a kicked Mo would pass 1.80 Å from S 37. They're 2.43 Å apart at rest, and their covalent radii sum to 2.59. So it probably has to squeeze past, and the threshold may not be a measure of its bonds alone.", "Bader_charges_e": {"the_kicked_Mo": 1.37, "mean_of_the_atoms_that_hold_it": {"O": -0.94, "S": -0.55}}, "the_slab's_gap_on_these_k_points_eV": 1.8}, "frozen_removal_energy": {"about": "The energy to take the kicked atoms far away with every atom frozen, theirs and the slab's, as single points on the r²SCAN structure. The slab and the free atoms are each neutral, and each the lowest that a few starting spins led to. The other methods start from r²SCAN's electronic states, and only rVV10 has long-range dispersion. Nothing relaxes, so it's more than a desorption energy.", "eV": {"r²SCAN": 13.93, "r²SCAN+rVV10": 14.26, "PBEsol": 15.38, "RPBE": 13.14, "HSE06": 14.1}, "the_methods": "agree that it costs energy", "spread_eV": 2.24, "spread_%_of_r²SCAN's": 16.1, "moments_in_r²SCAN_μB": {"free Mo": 6, "the slab that is left": 0.01}}, "trials_in_r²SCAN": [{"kick_eV": 17.79, "outcome": "the Mo turned back", "after_fs": 180, "steps_calculated": 73, "highest_rise_Å": 3.76, "gained_by_changes_of_spin_state_eV": 0.09, "drift_of_the_total_energy_%_of_the_kick": 0.0}, {"kick_eV": 18.77, "outcome": "the Mo turned back", "after_fs": 242, "steps_calculated": 98, "highest_rise_Å": 4.49, "gained_by_changes_of_spin_state_eV": 0.13, "drift_of_the_total_energy_%_of_the_kick": 0.2}, {"kick_eV": 19.8, "outcome": "Mo leaves", "after_fs": 240, "steps_calculated": 95, "highest_rise_Å": 5.93, "kinetic_energy_along_the_normal_eV": 0.63, "binding_that_remains_eV": 0.27, "spare_eV": 0.36, "gained_by_changes_of_spin_state_eV": 0.08, "drift_of_the_total_energy_%_of_the_kick": 0.0}, {"kick_eV": 20.77, "outcome": "Mo leaves", "after_fs": 168, "steps_calculated": 72, "highest_rise_Å": 5.6, "kinetic_energy_along_the_normal_eV": 2.01, "binding_that_remains_eV": 0.22, "spare_eV": 1.82, "gained_by_changes_of_spin_state_eV": 0.08, "drift_of_the_total_energy_%_of_the_kick": -0.1}, {"kick_eV": 21.79, "outcome": "Mo leaves", "after_fs": 150, "steps_calculated": 67, "highest_rise_Å": 5.65, "kinetic_energy_along_the_normal_eV": 3.29, "binding_that_remains_eV": 0.22, "spare_eV": 3.08, "gained_by_changes_of_spin_state_eV": 0.09, "drift_of_the_total_energy_%_of_the_kick": -0.1}, {"kick_eV": 24.75, "outcome": "Mo leaves", "after_fs": 130, "steps_calculated": 70, "highest_rise_Å": 5.74, "kinetic_energy_along_the_normal_eV": 5.27, "binding_that_remains_eV": 0.26, "spare_eV": 5.07, "gained_by_changes_of_spin_state_eV": 0.04, "drift_of_the_total_energy_%_of_the_kick": -0.2}], "the_slowest_flight_that_left": {"about": "In r²SCAN, after the kick of 19.8 eV. The rise, the kinetic energy and the pull are along the normal, for the centre of mass of the kicked atoms with any ligands that hung on them, less any that have broken away. Their moment is that within the PAW spheres, which hold only part of it.", "columns": ["fs", "rise_Å", "kinetic_energy_eV", "the_cell's_potential_energy_eV", "pull_back_eV_per_Å", "moment_μB"], "rows": [[8.64, 0.53, 16.53, 3.08, 10.58, 0.0], [18.78, 1.06, 11.49, 6.14, 5.7, 1.33], [28.39, 1.5, 10.16, 6.46, 1.4, 2.4], [40.42, 2.04, 9.28, 8.51, 2.13, 2.93], [53.16, 2.57, 7.79, 10.31, 3.6, 3.18], [64.91, 3.0, 5.96, 11.8, 4.61, 3.38], [81.66, 3.52, 3.56, 14.11, 4.41, 3.79], [105.66, 4.05, 1.83, 14.23, 1.8, 4.33], [133.37, 4.54, 1.28, 15.2, 0.93, 4.44], [165.19, 5.01, 0.94, 16.22, 0.48, 4.5], [204.19, 5.51, 0.73, 15.63, 0.33, 4.52]], "hardest_pull_eV_per_Å": 10.99, "at_a_rise_of_Å": 0.62, "as_Mo_comes_clear": {"angle_from_the_normal_deg": 26, "kinetic_energy_of_its_sideways_motion_eV": 0.15, "kinetic_energy_of_the_slab_eV": 3.89, "largest_move_of_an_atom_of_the_slab_Å": 0.69}}, "least_energy_of_a_particle_that_could_give_the_kick": {"about": "By the kinematics of one elastic head-on collision, from the r²SCAN threshold. They hold only for one direct hit from behind the atom, as by an electron that has crossed a thin foil, and aren't thresholds for a plasma's ions.", "an_ion_eV": {"He": 125.0, "Ne": 33.6, "Ar": 23.2, "Kr": 19.4, "Xe": 19.8}, "an_electron_keV": 549.0}, "tests_of_the_method": {"The frozen removal energy in r²SCAN on a shifted 2×2 mesh": {"eV": 13.69, "difference_eV": -0.24, "difference_%": -1.7}, "The frozen removal energy in r²SCAN with harder or semicore PAW files at 600 eV": {"eV": 13.88, "difference_eV": -0.04, "difference_%": -0.3}}, "structure": {"about": "In Å, with atoms counted from 0.", "cell": [[12.693, 0.0, 0.0], [-6.346, 10.992, 0.0], [0.0, 0.0, 17.1]], "symbols": ["S", "S", "S", "S", "S", "S", "S", "S", "S", "S", "S", "S", "S", "S", "S", "S", "Mo", "Mo", "Mo", "Mo", "Mo", "Mo", "Mo", "Mo", "Mo", "Mo", "Mo", "Mo", "Mo", "Mo", "Mo", "Mo", "S", "S", "S", "S", "S", "S", "S", "O", "S", "O", "S", "S", "O", "S", "S", "O"], "positions": [[1.583, 0.92, 1.906], [-0.011, 3.674, 2.044], [-1.571, 6.401, 2.045], [-3.179, 9.164, 2.032], [4.759, 0.916, 2.008], [3.181, 3.673, 2.041], [1.576, 6.414, 2.061], [0.006, 9.156, 1.918], [7.943, 0.907, 2.015], [6.349, 3.68, 1.893], [4.755, 6.404, 2.062], [3.164, 9.169, 2.06], [11.102, 0.923, 2.034], [9.523, 3.677, 1.902], [7.932, 6.398, 2.033], [6.353, 9.158, 2.058], [0.051, 1.808, 3.552], [-1.651, 4.545, 3.566], [-3.172, 7.317, 3.594], [-4.749, 10.15, 3.558], [3.126, 1.798, 3.543], [1.581, 4.581, 3.612], [-0.006, 7.393, 3.572], [-1.529, 10.054, 3.542], [6.351, 1.9, 3.524], [4.829, 4.534, 3.564], [3.166, 7.327, 3.62], [1.521, 10.064, 3.565], [9.513, 1.906, 3.543], [7.936, 4.509, 3.502], [6.358, 7.313, 3.614], [4.752, 10.092, 3.61], [-0.03, 3.626, 5.142], [-1.589, 6.405, 5.144], [1.55, 6.443, 5.162], [7.907, 0.979, 5.116], [3.118, 9.185, 5.159], [7.947, 6.304, 5.132], [6.383, 9.202, 5.152], [1.594, 0.925, 4.64], [-3.146, 9.202, 5.128], [6.395, 3.648, 4.625], [3.203, 3.611, 5.138], [4.774, 0.922, 5.1], [9.469, 3.66, 4.637], [11.109, 0.974, 5.13], [4.784, 6.357, 5.159], [-0.013, 9.178, 4.653]], "held_atoms": [], "kicked_atoms": [29], "direction_of_the_kick": [0, 0, 1], "moves_of_over_0.2_Å_by_the_end_of_the_trial_at_19.8_eV": {"S 0": [-0.08, -0.02, 0.37], "S 1": [-0.08, 0.09, 0.43], "S 2": [0.06, -0.01, 0.54], "S 3": [-0.04, 0.09, 0.45], "S 4": [-0.09, 0.01, 0.32], "S 5": [-0.14, 0.06, 0.21], "S 6": [-0.02, 0.19, 0.33], "S 7": [-0.02, 0.09, 0.4], "S 8": [-0.03, 0.1, 0.32], "S 9": [0.01, 0.23, 0.29], "S 10": [-0.09, 0.12, 0.29], "S 11": [0.03, 0.11, 0.42], "S 12": [0.06, 0.0, 0.34], "S 13": [-0.1, 0.29, 0.51], "S 14": [-0.02, 0.13, 0.23], "S 15": [-0.02, 0.08, 0.48], "Mo 16": [0.03, 0.07, 0.36], "Mo 17": [0.11, 0.0, 0.47], "Mo 18": [-0.05, 0.03, 0.41], "Mo 19": [-0.02, 0.05, 0.5], "Mo 20": [-0.11, 0.07, 0.29], "Mo 21": [-0.01, 0.1, 0.33], "Mo 22": [0.03, 0.15, 0.45], "Mo 23": [-0.05, 0.03, 0.42], "Mo 24": [-0.13, -0.03, 0.24], "Mo 25": [-0.15, -0.01, 0.21], "Mo 26": [-0.02, 0.12, 0.42], "Mo 27": [0.0, 0.08, 0.35], "Mo 28": [0.15, -0.03, 0.32], "Mo 29": [0.47, -1.21, 5.93], "Mo 30": [0.0, -0.02, 0.33], "Mo 31": [0.02, 0.03, 0.46], "S 32": [0.11, 0.05, 0.44], "S 33": [-0.05, 0.0, 0.51], "S 34": [0.01, 0.07, 0.37], "S 35": [-0.02, 0.0, 0.35], "S 36": [-0.03, 0.11, 0.43], "S 37": [-0.05, 0.04, 0.22], "S 38": [-0.01, -0.05, 0.44], "O 39": [-0.02, 0.09, 0.42], "S 40": [-0.02, 0.01, 0.45], "O 41": [-0.52, -0.04, 0.19], "S 42": [-0.05, 0.06, 0.24], "S 43": [-0.12, 0.06, 0.23], "O 44": [0.27, -0.3, 0.56], "S 45": [0.11, 0.0, 0.35], "S 46": [0.0, -0.09, 0.34], "O 47": [0.03, 0.1, 0.42]}}, "run_times": ["r²SCAN relaxation in VASP (48 atoms): 487 s on 16 vCPUs (AMD EPYC).", "single point in VASP (r²SCAN), 10 runs (47 to 48 atoms): 65 to 786 s each on 16 vCPUs (AMD EPYC, Intel Xeon).", "single points of a free atom or molecule in VASP, in several spin states (r²SCAN), 2 runs (1 atoms): 260 to 942 s each on 16 vCPUs (AMD EPYC).", "a leg of a r²SCAN trajectory in VASP, 17 runs (48 atoms): 510 to 4,970 s each on 16 vCPUs (AMD EPYC, Intel Xeon).", "single points in VASP (r²SCAN, r²SCAN+rVV10, PBEsol, RPBE), 2 runs (47 to 48 atoms): 144 to 268 s each on 16 vCPUs (AMD EPYC, Intel Xeon).", "single points of a free atom or molecule in VASP, in several spin states (r²SCAN, r²SCAN+rVV10, PBEsol, RPBE) (1 atoms): 277 s on 16 vCPUs (AMD EPYC).", "r²SCAN single point in VASP, with Bader's charges by critic2 (48 atoms): 123 s on 16 vCPUs (AMD EPYC).", "single points in VASP (r²SCAN, HSE06), 2 runs (47 to 48 atoms): 190 to 667 s each on 16 vCPUs (AMD EPYC, Intel Xeon).", "single points of a free atom or molecule in VASP, in several spin states (r²SCAN, HSE06) (1 atoms): 234 s on 16 vCPUs (AMD EPYC)."]}